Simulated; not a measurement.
{"formula": "Y3MnB7", "space_group": "Cmcm", "property": "relaxed structure and formation energy", "method": {"name": "r²SCAN", "program": "dft", "known_error": "On magnetic metals in our tests, it missed measured formation enthalpies by 0.08 eV per atom and volumes by 2% on average."}, "notes": ["A learned potential took the relaxation's first steps, and DFT finished it. No distortion of lower symmetry was looked for, except any that an order of spins or orbitals brings, so the crystal may be unstable against one.", "The hull is built from a list of measured and predicted phases of these elements, in the same method. Most of those were relaxed by a learned potential and then loosely by DFT, which in a few left the potential's cell as it was.", "In our tests the cohesive energies of 22 transition metals missed by 0.4 eV per atom on average, and a compound carries its elements' errors in proportion.", "The states at the Fermi level are averaged over about 0.1 eV.", "A label such as Y1 counts that element's sites, in the structure's order.", "Our list of phases has no other structure of this formula, so none was compared.", "r²SCAN can give a metal moments that are too large, or that the real one lacks, and can choose the wrong order."], "structure": {"cell": {"a": 3.418, "b": 15.795, "c": 9.35}, "sites": [["Y", "4c", 0, 0.2432, 0.25], ["Y", "8f", 0, 0.1054, 0.5604], ["Mn", "4c", 0, 0.0542, 0.25], ["B", "4c", 0, 0.4599, 0.25], ["B", "8f", 0, 0.2725, 0.5336], ["B", "8f", 0, 0.3694, 0.6522], ["B", "8f", 0, 0.4785, 0.5978]], "relaxed_in": "r²SCAN", "before_relaxation": {"source": "a calculated one from the Materials Project", "space_group": "Cmcm", "cell": {"a": 3.442, "b": 15.752, "c": 9.325}, "sites": [["Y", "4c", 0, 0.2407, 0.25], ["Y", "8f", 0, 0.1041, 0.5597], ["Mn", "4c", 0, 0.0535, 0.25], ["B", "4c", 0, 0.4598, 0.25], ["B", "8f", 0, 0.2727, 0.5327], ["B", "8f", 0, 0.3702, 0.6531], ["B", "8f", 0, 0.4784, 0.5985]]}}, "values": {"formation_energy_eV_per_atom": -0.628, "energy_above_hull_meV_per_atom": 0, "cohesive_energy_eV_per_atom": 5.99, "band_gap_eV": 0.0, "states_at_fermi_level_per_eV_per_atom": 0.2, "unenhanced_sommerfeld_coefficient_mJ_per_K2_per_mol_of_atoms": 0.48, "density_g_per_cm3": 5.23, "volume_Å3_per_atom": 11.47, "magnetic_order": "antiferromagnetic", "kind_of_order_is_decided_in_this_method": true, "net_moment_μB_per_formula_unit": 0.0, "dimensions_of_bonding": 3, "is_polar": false, "nearest_neighbours_Å": {"B–B": 1.72, "Mn–B": 2.27, "Y–B": 2.62}, "neighbours": {"Y1": "10 B (4 at 2.63, 4 at 2.66 and 2 at 2.69 Å), 1 Mn at 2.98 Å and 8 Y (2 at 3.42, 4 at 3.43 and 2 at 3.63 Å) [1 more B at 3.42 Å]", "Y2": "11 B at 2.62 to 2.72 Å, 2 Mn at 3.01 and 3.08 Å and 7 Y at 3.42 to 3.63 Å", "Mn": "10 B (2 at 2.27 and 8 at 2.28 Å) and 5 Y (1 at 2.98, 2 at 3.01 and 2 at 3.08 Å)", "B1": "2 B at 1.72 Å (111° apart), 2 Mn at 2.27 Å and 4 Y at 2.67 Å", "B2": "3 B (1 at 1.89 and 2 at 1.95 Å) and 6 Y at 2.65 to 2.72 Å", "B3 and B4": "3 B at 1.72 to 1.95 Å, 2 Mn at 2.28 Å and 4 Y at 2.62 to 2.66 Å"}, "shortest_distances_of_other_pairs_Å": {"Mn–Mn": 3.42}, "lowest_mixture_of_other_formulas": [{"formula": "YMnB4", "space_group": "Pbam", "share_of_atoms": 0.545, "formation_energy_eV_per_atom": -0.656, "structure_is_from": "the Materials Project"}, {"formula": "YB2", "space_group": "P6/mmm", "share_of_atoms": 0.409, "formation_energy_eV_per_atom": -0.629, "structure_is_from": "the Materials Project"}, {"formula": "Y", "share_of_atoms": 0.045}], "energy_above_that_mixture_meV_per_atom": -13}, "notes_on_the_results": {"notes": ["The formation energy is relative to hcp Y (ferromagnetic in r²SCAN, unlike the real metal; the moments lower it by about 40 meV per atom), antiferromagnetic δ-Mn (lower in r²SCAN than its usual form) and α-rhombohedral B.", "The relaxed crystal is itself among the listed phases, one from the Materials Project, and the Materials Project or the COD lists a sample in its space group."]}, "run_times": {"relaxation_and_ground_state": ["The learned potential PET-OMat, first guess at the structure, which DFT may not use (22 atoms): 5 s on 4 vCPUs (AMD EPYC).", "r²SCAN single point (22 atoms, 40 k-points, spin-polarised): 24 s on 4 vCPUs (AMD EPYC).", "r²SCAN single point, 22 runs: from 9 s (22 atoms, 240 k-points, light settings) to 4.6 min (88 atoms, 72 k-points, spin-polarised, light settings) on 16 vCPUs, summing to 27 min.", "r²SCAN relaxation, 7 runs: from 33 s (22 atoms, 192 k-points, 7 steps) to 10 min (22 atoms, 432 k-points, spin-polarised, 7 steps) on 16 vCPUs, summing to 41 min.", "r²SCAN single point with band energies (44 atoms, 176 k-points, bands at 114 k-points, spin-polarised): 4.0 min on 16 vCPUs (AMD EPYC).", "Together these used 19 vCPU-hours."]}}